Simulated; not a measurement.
{"formula": "Nb2Ru3Si2", "space_group": "R3m", "property": "band gap", "method": {"name": "HSE06, without phonons or spin–orbit coupling, but for the values that name the coupling", "program": "dft"}, "notes": ["Coordinates of k are in the reciprocal axes of the conventional cell."], "structure": {"cell": {"a": 4.24, "c": 20.675}, "sites": [["Nb", "3a", 0, 0, 0], ["Nb", "3a", 0, 0, 0.4889], ["Ru", "3a", 0, 0, 0.1217], ["Ru", "3a", 0, 0, 0.6185], ["Ru", "3a", 0, 0, 0.871], ["Si", "3a", 0, 0, 0.2504], ["Si", "3a", 0, 0, 0.7412]], "relaxed_in": "r²SCAN", "starting_structure": "a calculated one from the Open Quantum Materials Database"}, "values": {"band_gap_eV": 0.68, "gap_type": "indirect", "valence_top_at": "Γ", "conduction_bottom_at": "zone-boundary point k = (0, 0.5, 1)", "least_direct_gap_eV": 1.21, "least_direct_gap_at": "zone-boundary point k = (0, 0.5, 1)", "band_gap_with_spin_orbit_eV": 0.65}, "ground_state": {"method": "r²SCAN", "program": "dft", "energy_above_hull_meV_per_atom": 45, "band_gap_eV": 0.24, "magnetic_order": "none"}, "notes_on_the_results": {"notes": ["The gap with spin–orbit coupling is HSE06's, less the 0.03 eV that the coupling takes from the gap in r²SCAN on this structure."], "on_the_method": {"known_error": "In our tests on 13 compounds of Ru, Rh or Os without moments, to which it gave under 2.3 eV, HSE06's gap was always wider than the measured one, by 0.35 eV on average."}}, "run_times": {"this_property": ["HSE06 single point with band energies (7 atoms, 196 k-points, bands at 4 k-points): 28 s on 16 vCPUs (AMD EPYC).", "r²SCAN+SOC single point with band energies (7 atoms, 196 k-points, with a search for the band edges over many further k-points): 14 s on 16 vCPUs (AMD EPYC).", "Together these used 11 vCPU-minutes.", "Of these, the runs added for a study of the band edges with spin–orbit coupling (methods run: r²SCAN+SOC) used 3.7 vCPU-minutes.", "A calculation may also rest on runs that weren't added for it."]}}